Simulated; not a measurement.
{"formula": "Cu3MnSe4", "space_group": "P-43m", "property": "plasma frequency and Fermi velocity", "method": {"name": "r²SCAN", "program": "The DFT code and BoltzTraP2 26.3.1", "known_error": "In our tests on 28 metals, its plasma frequencies missed the measured ones by 13% in the median and were mostly too high, most of all in the magnets Fe and FeSn, at 1.7 and 2.6 times the measured."}, "notes": ["BoltzTraP2 interpolated the bands from 978 irreducible k-points. The sums over the Fermi surface are at 300 K, without spin–orbit coupling. The plasma frequency is Drude's, unscreened. All electrons are taken to have one mean free path λ, which isn't calculated. Correlations that make electrons heavier are left out.", "These are the figures of the magnetic order that is given, and can change much with that order.", "The remaining notes are on the crystal's structure and ground state.", "Without a U, r²SCAN can turn an insulating sulfide or selenide with moments into a metal, as r²SCAN did GaV₄S₈ in our tests, though most such metals had no gap in HSE06 either.", "r²SCAN can give a metal moments that are too large, or that the real one lacks, and can choose the wrong order."], "caution": "The crystal's structure or ground state is in some doubt; see the notes after the results.", "structure": {"cell": {"a": 5.583}, "sites": [["Cu", "3c", 0, 0.5, 0.5], ["Mn", "1b", 0.5, 0.5, 0.5], ["Se", "4e", 0.2554, 0.2554, 0.2554]], "relaxed_in": "r²SCAN", "starting_structure": "a calculated one, made by putting other elements into a structure from the Materials Project or the Crystallography Open Database and relaxing it with the learned potential PET-OMat"}, "values": {"plasma_frequency_eV": 1.74, "rms_fermi_velocity_1e5_m_per_s": 2.13, "resistivity_times_mean_free_path_1e-16_ohm_m2": 38.8, "spin_polarisation_of_current_percent": 100}, "ground_state": {"method": "r²SCAN", "program": "dft", "energy_above_hull_meV_per_atom": 32, "magnetic_order": "ferromagnetic", "kind_of_order_is_decided_in_this_method": false}, "notes_on_the_results": {"notes": ["The mean plasma frequency is 1.74 eV for the majority spin and 0.02 eV for the minority spin, which add in squares. In these sums the two spins have 0.56 and 0.00 states per eV and atom. With one relaxation time, the current's spin polarisation is 100%, in favour of the majority spin.", "The remaining notes are on the crystal's structure and ground state.", "The magnetic order is undecided, since the lowest states are too close to rank with confidence."]}, "run_times": {"this_property": ["r²SCAN single point with band energies, 8 runs (8 atoms, 500 k-points, spin-polarised): from 22 s (bands at 58 k-points) to 69 s (bands at 320 k-points) on 16 vCPUs, summing to 6.7 min.", "BoltzTraP2, band interpolation and Boltzmann transport, 4 runs (8 atoms, 11 bands): from 5 s (58 irreducible k-points) to 9 s (978 irreducible k-points) on 4 vCPUs (AMD EPYC), summing to 25 s.", "Together these used 1.8 vCPU-hours."]}}